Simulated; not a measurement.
{"formula": "K2EuIO6", "space_group": "Fm-3m", "property": "magnetic ordering temperature, exchange couplings and magnons", "method": {"name": "r²SCAN+U (U = 5.4 eV on Eu) linear response, with a classical Monte Carlo", "program": "The DFT code and UppASD 6.0.2", "known_error": "Our tests had too few crystals with such spins to give its error."}, "notes": ["These values belong to the calculated collinear order, which may well not be the real one, and another order would have others.", "The spins are turned slightly, with all the electrons free to relax, and the energy is mapped on E = −Σ J e·e over pairs of unit vectors, so a positive J favours parallel spins.", "The response is on a k-mesh of 125 points, with 112 empty bands and a smearing of 0.05 eV.", "The Curie–Weiss temperature is much rougher than an ordering temperature, and can have the wrong sign where couplings compete.", "With the same couplings, quantum spins S would have mean-field and Curie–Weiss temperatures (S + 1)/S times as large as these classical ones.", "The model leaves out the spins' dipolar energy, which matters where they order at a few kelvin.", "With a U the couplings and magnons may still be too strong. Classical spins order too low, which can hide that in the temperature.", "The values leave out spin–orbit coupling.", "The remaining notes are on the crystal's structure and ground state.", "r²SCAN puts Eu's filled 4f levels too high, which narrows the gap of a compound of divalent Eu or closes it, and its volume can be 5% too small. It also binds trivalent Eu too weakly, by about 0.6 eV for each Eu atom beyond its usual error, in our test against measurement.", "Beside the open 4f shell of trivalent Ce, Eu or Yb, the gap in r²SCAN usually opens at the 4f levels, and was 4 to 8 times too narrow in our tests on five oxides.", "r²SCAN can choose the wrong magnetic order, or give one to a crystal that really has none."], "caution": "Some of these results are doubtful; see the notes after them.", "values": {"curie_temperature_K": null}, "structure": {"cell": {"a": 8.326}, "sites": [["K", "8c", 0.25, 0.25, 0.25], ["Eu", "4a", 0, 0, 0], ["I", "4b", 0.5, 0.5, 0.5], ["O", "24e", 0.2741, 0, 0]], "relaxed_in": "r²SCAN", "starting_structure": "a guess, made by putting other elements into another crystal's structure, and relaxing or resizing it with learned potentials"}, "ground_state": {"method": "r²SCAN", "program": "dft", "energy_above_hull_meV_per_atom": 0, "magnetic_order": "ferromagnetic", "kind_of_order_is_decided_in_this_method": false}, "notes_on_the_results": {"notes": ["None of the figures below is given as a value, since its Eu has the moment of the trivalent ion, whose real orbital moment cancels its spin, so that the real crystal may lack the model's spins on Eu.", "In this calculation it is an insulator. Its spins are Eu 6.00 μB, with what they induce around them.", "The chief couplings in meV, each with the first atom's number of such neighbours: Eu–Eu −0.03 (12 at 5.89 Å).", "All of one atom's couplings add up to: Eu −0.41 meV. The model fades them out between 7 and 14 Å, and each sum is of the faded ones, though the chief couplings are given whole.", "Cooled in UppASD, the model ends in another collinear order, 0.27 meV per spin below this order. In that state the Eu–Eu pairs at 5.89 Å that are parallel in this order have a mean cosine of −0.33, and the Eu–Eu pairs at 8.33 Å that are parallel in this order have a mean cosine of +0.33.", "In a classical Monte Carlo (UppASD) the cooled state orders at 0.18 K, against 0.51 K in mean field. That state isn't the collinear order that was calculated. Couplings from small turns may not hold so far from the calculated order, so they suggest only that turning some spins would lower it. The Curie–Weiss temperature is −1.6 K for these classical spins.", "In our tests this response put near neighbours' couplings up to about 4 meV too far in favour of the order that it started from. With couplings as weak as these, that can decide whether the order is stable, and raise its temperature and its magnons' energies and speeds.", "The remaining notes are on the crystal's structure and ground state.", "Its Eu has a moment of about 6 μB, which marks it as trivalent, or nearly so. The real trivalent ion has no moment in its ground state, since its orbital moment, which is left out here, cancels its spin. r²SCAN also puts its one empty majority-spin 4f level at or just above the Fermi level, which closes any real gap or makes it far too narrow.", "The magnetic order is undecided, since the lowest states are too close to rank with confidence."]}, "run_times": {"this_property": ["r²SCAN+U single point (10 atoms, 5×5×5 k-mesh, spin-polarised, light settings): 15 s on 4 vCPUs (Intel Xeon).", "r²SCAN+U single point with exchange couplings (10 atoms, 5×5×5 k-mesh, spin-polarised): 4.4 min on 4 vCPUs (Intel Xeon).", "UppASD, classical Heisenberg Monte Carlo temperature scan with the model's ground state (1 spin and 39 couplings per cell, supercells of some thousands of spins): 28 s on 16 vCPUs (AMD EPYC).", "Together these used 26 vCPU-minutes."]}}